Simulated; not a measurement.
{"step": "Ru(cyclo[CCHCHCHCH])* → Ru* + cyclo[CCHCHCHCH]*", "face": "CsCl-type RuSi(110)", "about": "Part of a network of reactions for the thermal atomic layer deposition of RuSi on itself. The slab was cut from the crystal at rev-vdW-DF2's lattice (a = 2.931 Å), and is 6.3 Å thick, with its lowest 50% of atoms held and Ru and Si outermost. In rev-vdW-DF2 it had the lowest surface energy of 8 endings of 5 low-index faces that aren't polar, each in its smallest cell, at chemical potentials midway between those of the film's equilibria with its two neighbouring solids. In rev-vdW-DF2's tests of this slab with Cl, CO and an adatom, a finer k-mesh than the energies' moved an energy of adsorption by up to 0.03 eV (1.5%), a wider cell (where the site was the same) by 0.02 eV (1.1%), and more held layers by 0.04 eV (2.2%), where the percentages are of those energies' mean size. The film is taken to be this form of the crystal, though it may grow in another, or be amorphous.", "method": "Plane-wave PAW DFT in our DFT code. rev-vdW-DF2 made the structures and vibrations, from starts that learned potentials proposed, and r²SCAN+rVV10, optB88-vdW and RPBE are single points on those structures. optB88-vdW is close kin to rev-vdW-DF2, so their agreement shows little, and RPBE has no dispersion, so it binds large fragments too weakly. A star marks what is adsorbed. Each fragment is alone in its cell on a clean face, where a film that grows is crowded and rough. Energies are electronic, with no zero-point energy unless they say so. The slab is Ru32Si32, with its lowest 32 atoms held, in a cell of 0.97 nm² by 25 Å, with a dipole correction. Its k-mesh is 2×2 shifted for structures and 3×3 for energies, which are extrapolated from a Gaussian smearing of 0.2 eV. Each energy had a search for lower electronic states. rev-vdW-DF2's also tested for a magnet, and the other methods have spin only where it found one. Wavenumbers are with the slab held still, so by the reduced mass the stretch of a bond to one of its atoms is too low, by up to about half where that atom is much the lighter. Reactants and products are each at their lowest found, and apart, from runs that aren't among those timed here. Atoms count as bonded within 1.22 times the sum of their covalent radii plus 0.1 Å, and hollows of different stacking aren't told apart.", "search": "The learned potential PET-MAD began 32 scans, and refined the lowest, which it also tried at 24 other places. Another learned potential climbed from 32 copies of the lowest tops. DFT tried 4 of the lowest paths, and a lower one may exist. Moves between sites and conformers are taken to be faster than the step. One calculator jumped between all these structures, which is the likely cause of any warning on its trajectory's energy.", "known_errors": ["Against 15 barriers of small molecules on Ru, Rh, Ir and NiAl, derived from measurements (three are those of functionals that match molecular beams, one of them RPBE), the mean absolute error was 0.41 eV (46% of the mean size) in rev-vdW-DF2, 0.50 (55%) in r²SCAN+rVV10, 0.35 (39%) in optB88-vdW and 0.16 (18%) in RPBE. On average rev-vdW-DF2 put the 7 from the gas 0.56 eV (77%) too low, the 5 splittings on the surface 0.29 eV (31%) too low and the 3 recombinations 0.28 eV (22%) too high. In rev-vdW-DF2, 29 differences between them of over 0.2 eV (0.87 on average) were 58% off, and 86% had the right sign. So rev-vdW-DF2 missed our pass mark (0.2 eV and 25%, with differences under 50% off and 85% right in sign). RPBE met it. Trends between faces are barely tested. No measured case had a halogen, a precursor or a large ligand, or was on Mo or a silicide.", "In all 26 whole reactions that were checked against tabulated enthalpies (of metal halides, carbonyls and RuO₄), all four methods put the way from the gaseous precursor to the film too far uphill, by a mean 1.6 to 1.9 eV a molecule (47% to 57% of the mean size). Their spread doesn't show this error, and how it's shared among the steps is unknown.", "A random 162 steps were searched again on PET-MAD alone, about three times as hard and from another seed. In rev-vdW-DF2 its top was over 0.1 eV lower (about 14% of a typical barrier) in 24, and that much higher in 11. Only 10 of the lower ones were converged saddles that lead to the products, and those were at most 0.5 eV lower.", "As a test of the program alone, VASP made r²SCAN+rVV10 single points on the same structures for 1099 steps of smaller fragments without spin. Its barriers differed from our DFT code's by a mean 0.004 eV (0.6% of their mean size), and by at most 0.03."], "outcome": "On the lowest proposed path DFT found no saddle, and its products relaxed straight back to the reactants. The path may rise further, so the barrier is a lower bound for it. The top is no stationary point: DFT relaxed it with its reacting coordinates held where PET-MAD's path was highest, and with springs on any other bond within the adsorbate that was about to part.", "top_above_the_reactants_eV": {"rev-vdW-DF2": 1.74, "r²SCAN+rVV10": 1.79, "optB88-vdW": 1.6, "RPBE": 1.75, "range": "0.19 eV, 11% of their mean size (0.19 eV without RPBE)"}, "reaction_energy_eV": {"rev-vdW-DF2": 1.29, "r²SCAN+rVV10": 1.18, "optB88-vdW": 1.15, "RPBE": 1.38, "range": "0.23 eV, 18% of their mean size (0.14 eV without RPBE)", "signs": "agree"}, "rates": {"about": "By transition-state theory, at kT/h over the highest in free energy of the top and the two sides, with no tunnelling, diffusion or count of equivalent paths. Where two fragments meet, a constant is per site, and is to be multiplied by both coverages. The adsorbate's atoms vibrate harmonically on a rigid slab, with imaginary modes and those under 50 cm⁻¹ raised to that, which understates the entropy of what is loosely bound.", "°C": [200, 300, 400], "forward": {"rev-vdW-DF2_zero_point_change_to_the_top_eV": -0.07, "rev-vdW-DF2_prefactor_over_the_top_at_300_°C_per_s": "1.6e+13", "log10_rate_constant_per_s": {"rev-vdW-DF2": [-4.7, -1.5, 0.7], "r²SCAN+rVV10": [-5.2, -1.9, 0.4], "optB88-vdW": [-3.2, -0.3, 1.8], "RPBE": [-4.8, -1.6, 0.7], "range": [2.0, 1.6, 1.4], "range_without_RPBE": [2.0, 1.6, 1.4]}}, "backward": {"rev-vdW-DF2_zero_point_change_to_the_top_eV": -0.03, "rev-vdW-DF2_prefactor_over_the_top_at_300_°C_per_s": "5.1e+12", "log10_rate_constant_per_s": {"rev-vdW-DF2": [8.1, 9.0, 9.5], "r²SCAN+rVV10": [6.5, 7.6, 8.4], "optB88-vdW": [8.2, 9.0, 9.6], "RPBE": [8.9, 9.6, 10.1], "range": [2.4, 2.0, 1.7], "range_without_RPBE": [1.7, 1.4, 1.2]}}}, "in_rev-vdW-DF2": {"apart": {"Ru(cyclo[CCHCHCHCH])*": "Ru to 2 Ru and 2 Si; C to 1 Ru", "Ru*": "Ru to 2 Ru and 2 Si", "cyclo[CCHCHCHCH]*": "C to 2 Ru and 1 Si; C to 1 Ru (×2)"}, "along_the_path": {"before": {"eV_against_the_top_on_the_structures_mesh": -0.94, "parting_Ru1–C2_Å": 2.0, "bonded": "Ru to 2 Ru and 2 Si; C to 1 Ru (×2)"}, "top": {"eV_against_the_top_on_the_structures_mesh": 0.0, "parting_Ru1–C2_Å": 2.69, "bonded": "Ru to 2 Ru and 2 Si; C to 1 Ru and 1 Si; C to 1 Ru; C to 1 Si"}}, "at_the_top": {"bonds_to_the_slab_Å": {"Ru1–Si(s)": [2.24, 2.27], "Ru1–Ru(s)": [2.59, 2.8], "C2–Ru(s)": [2.13], "C2–Si(s)": [2.25], "C3–Ru(s)": [2.32], "C9–Si(s)": [2.2]}, "own_bonds_Å": {"C2–C3": 1.47, "C3–C5": 1.44, "C5–C7": 1.38, "C2–C9": 1.46, "C7–C9": 1.44}, "bader_charge_e": -1.33, "bader_charges_e": {"Ru1": -0.61, "C2": -0.36, "C3": -0.16, "C5": -0.04, "C7": -0.04, "C9": -0.29}, "work_function_eV": {"clean": 5.14, "with_it": 4.55}, "d_band_centre_of_the_bonded_atoms_when_clean_eV": -1.33, "moment_of_the_cell_μB": 0.31, "largest_move_of_a_slab_atom_Å": 0.42, "wavenumbers_cm-1": "76 94 102 140 162 180 195 207 306 561 589 659 739 771 806 811 887 972 1008 1038 1088 1104 1242 1269 1356 1459 3030 3097 3112 3130", "structure_Å": "Ru1 0.00 0.00 1.52; C2 1.31 -2.33 1.85; C3 0.09 -3.09 2.17; H4 -0.89 -2.62 2.21; C5 0.44 -4.14 3.09; H6 -0.28 -4.80 3.56; C7 1.80 -4.12 3.31; H8 2.36 -4.81 3.94; C9 2.38 -3.06 2.54; H10 3.39 -2.68 2.65; Si(s) 0.80 1.50 0.06; Si(s) -1.13 -1.16 -0.08; Ru(s) -1.85 1.31 -0.13; Ru(s) 1.63 -1.31 0.00; Si(s) 2.54 -3.52 0.39; Ru(s) -0.11 -3.56 -0.10"}}, "run_times": ["a search for a fragment's poses with the learned potential PET-MAD (74 atoms): 497 s on 16 vCPUs (AMD EPYC).", "a search for a step's saddles with the learned potential PET-MAD (74 atoms): 1,298 s on 16 vCPUs (AMD EPYC).", "rev-vdW-DF2 search for a saddle and its ends in our DFT code, with the learned potential PET-MAD choosing the steps, 2 runs (74 atoms): 647 to 1,337 s each on 16 vCPUs (AMD EPYC).", "rev-vdW-DF2 relaxation of a slab in our DFT code (64 atoms): 22 s on 16 vCPUs (AMD EPYC).", "rev-vdW-DF2 single point on a slab in our DFT code, with a search for lower electronic states, 3 runs (64 to 74 atoms): 13 to 229 s each on 16 vCPUs (AMD EPYC).", "r²SCAN+rVV10 single point on a slab in our DFT code, with a search for lower electronic states, 2 runs (64 to 74 atoms): 79 to 196 s each on 16 vCPUs (AMD EPYC).", "optB88-vdW single point on a slab in our DFT code, with a search for lower electronic states, 2 runs (64 to 74 atoms): 22 to 209 s each on 16 vCPUs (AMD EPYC).", "RPBE single point on a slab in our DFT code, with a search for lower electronic states, 2 runs (64 to 74 atoms): 19 to 157 s each on 16 vCPUs (AMD EPYC).", "searches for saddles and their ends with a learned potential, and not DFT (74 atoms): 33 s on one shared H100.", "rev-vdW-DF2 force constants of an adsorbate by finite differences in our DFT code, 2 runs (74 atoms): 563 to 1,873 s each on 16 vCPUs (AMD EPYC, Intel Xeon)."]}